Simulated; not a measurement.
{"formula": "NiPd3Zn2", "space_group": "Cmmm", "property": "magnetic ground state among collinear orders", "method": {"name": "r²SCAN", "program": "dft", "known_error": "On metals of V to Ni other than oxides and halides in our tests, it told rightly whether a magnet has a net moment or is an antiferromagnet in 82 of 96, made strong magnets' net moments 14% too large on average, and gave moments to 13 of 22 that have no magnetic order. Its competing phases and elements may have used any of our builds. Put on one zero, their energies agreed within 0.13 meV per atom in nine of ten, but about one magnetic run in fifty ended in another state."}, "notes": ["The moments are spins alone, and a site's is that within a sphere whose radius is about 0.4 of its atom's shortest bond.", "A label such as Pd2 counts that element's sites, in the structure's order.", "Plain r²SCAN's moments in the antiferromagnetic metals that we tested were about right where the measured ones are large, but 1 to 2 μB too high where those are about 2 μB or less. Plain r²SCAN also gives moments, small or large, to many metals that have no magnetic order."], "caution": "Some of these results are doubtful; see the notes after them.", "values": {"magnetic_order": "antiferromagnetic", "kind_of_order_is_decided_in_this_method": false, "net_moment_μB_per_formula_unit": 0.0, "site_moments_μB": {"Ni": [0.76, -0.76], "Pd2": [0.03, -0.03]}, "list_of_orders": [{"order": "the ground state's order (spins opposed in none of the Ni–Ni pairs at 2.98 Å, all at 4.35 Å and none at 5.92 Å)", "energy_meV_per_magnetic_atom": -0.9}, {"order": "parallel spins", "energy_meV_per_magnetic_atom": 0}, {"order": "spins opposed in none of the Ni–Ni pairs at 2.98 Å, none at 4.35 Å and all at 5.92 Å", "energy_meV_per_magnetic_atom": 1.5}, {"order": "spins opposed in none of the Ni–Ni pairs at 2.98 Å, all at 4.35 Å and all at 5.92 Å", "energy_meV_per_magnetic_atom": 4.6}, {"order": "spins opposed in all of the Ni–Ni pairs at 2.98 Å, all at 4.35 Å and none at 5.92 Å", "energy_meV_per_magnetic_atom": 34}]}, "structure": {"cell": {"a": 4.276, "b": 12.834, "c": 5.925}, "sites": [["Ni", "4i", 0, 0.1694, 0], ["Pd", "4k", 0, 0, 0.2486], ["Pd", "8n", 0, 0.3337, 0.248], ["Zn", "2b", 0.5, 0, 0], ["Zn", "2c", 0.5, 0, 0.5], ["Zn", "4j", 0, 0.1672, 0.5]], "relaxed_in": "r²SCAN", "starting_structure": "a calculated one from the Alexandria database"}, "ground_state": {"method": "r²SCAN", "program": "dft", "energy_above_hull_meV_per_atom": 52}, "notes_on_the_results": {"notes": ["By their coarse meshes of k-points, the list's energies can be several meV off.", "The magnetic order is undecided, since the lowest states are too close to rank with confidence. One of them has a net moment of 0.6 μB per formula unit, and the values are for another. Spins are parallel out to 4.28 Å, and opposed in all of the Ni–Ni pairs at 4.35 Å and in none at 5.92 Å. The spins form (010) layers 2.1 to 4.3 Å apart, two up and two down.", "This is the lowest state found from 14 collinear starts. The list's distances and energies, per Ni, are from rougher runs with fewer k-points, on the structure relaxed from parallel spins. With the full k-points, and relaxed only where that promised a gain, this state lies 3.1 meV per Ni below parallel spins. Relaxing this order promised next to no gain, so its structure is the one to which the parallel start relaxed. The list leaves out further states, from +11.4 up."]}}